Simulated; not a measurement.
{"property": "XPS core-level shifts at a defect", "host": "zircon, ZrSiO₄", "formula": "ZrSiO4", "space_group": "I4_1/amd", "defect": "P on a site of Si next to a vacancy of O", "symbol": "P_Si–v_O(-3)", "charge": -3, "series": ["Core-level shifts of P in zircon, ZrSiO₄", "Core-level shifts of the host's atoms around a guest on a site of Si next to a vacancy of O in zircon, ZrSiO₄"], "method": "Every value is calculated by DFT, and not measured, in the plane-wave PAW program VASP 6.6.1. The cell has 180 sites, on a lattice from r²SCAN in our DFT code, with one mean-value k-point, a cutoff of 410 eV and the PAW files O, P_GW, Si_GW and Zr_sv. The start is the lowest state of this charge in an earlier search of many sites, shapes and spins, in r²SCAN and HSE06. Its relaxation is in the meta-GGA r²SCAN, as a closed shell. That state's bonds, charges and core levels are used to choose at most three atoms, within 5.5 Å of the defect. On that structure, r²SCAN, the screened hybrid HSE06 and the GGA PBEsol give each one's binding energy as the difference of two total energies (ΔSCF), without and with a whole core hole. Its electron leaves the cell, the valence electrons relax, and the atoms and the other core electrons are held. The hole has no spin, and there is no spin–orbit coupling. Such an energy holds a constant of the PAW file, so only its shift is given, from a reference in the same supercell. Our own code aligns each cell with the perfect one by its far atoms' core levels, and takes out the potential of a charged defect's images, as Kumagai and Oba's point charges (Phys. Rev. B 89, 195205) in the crystal's calculated static permittivity. Bader charges are from critic2, with the smooth valence density summed in the whole density's basins, so they can differ from all-electron ones. The warm-ups start from neutral atoms' density, which in a charged cell draws a harmless warning from VASP's mixer (BRMIX).", "definitions": "A positive shift is to a higher binding energy. It's that between two peaks of one sample, with one Fermi level, in the limit of few defects. A defect that moves the Fermi level also moves all the peaks together, which isn't counted. A charged defect's own potential is counted, with no screening by free carriers or by a nearby defect of the other sign. The initial-state part is from the Kohn–Sham core level in the ground state, and the screening part is the rest, which is negative where the electrons screen the hole better than at the reference. The final state is the one that an SCF with a closed shell reached, and there are no satellites, widths or intensities. Few atoms lie beside a dilute defect, so a shift doesn't show that its peak could be seen. A small v is a vacancy.", "lab_check": "This method missed its lab check, whose mark was a mean miss of 25%. On 36 shifts of a host's atom with one or two known bonds changed, r²SCAN's mean miss was 0.63 eV, or 56% of the measured shifts' mean size (59% in HSE06 and 52% in PBEsol). Of the 34 that were measured at 0.3 eV or more, it gave 33 the right sign and 1 almost no shift, but it gave the smaller shift of Si–H in silicon the wrong sign. All are lines of O, C, Si, Ge or As, so no metal's line was checked, and none was measured at a lone defect in a bulk crystal. They are of the same bond at a surface, at an interface or in a film, where its strain, screening and charge differ. Our shift was too large in 13 of the 14 where our defect was charged (mostly O–H), and too small in 15 of the 22 where it was neutral. On 6 shifts between two forms of a guest, mostly in heavily doped or implanted samples, r²SCAN's mean miss was 2.55 eV (89%), with every sign right. Most of that miss is from two shifts in SiO₂ between forms of opposite charge, which it made about 2.5 times too large.", "known_error": "In our tests in r²SCAN, a cell about twice as large moved 35 shifts at 16 charged defects by a mean 0.02 eV (1.5% of their mean size) and at most 0.08, and 12 shifts at 6 neutral ones by a mean 0.04 eV (6%) and at most 0.15, at a deep defect in silicon. A cutoff of 600 eV with harder PAW files for the light elements moved 20 shifts by a mean 0.01 eV (0.7%). Like atoms' core levels in the perfect cells differ by up to 0.04 eV, and mostly by under 0.01, so a shift of under 0.1 eV means little. Searching 61 defects again, with three times the random moves, found a lower state at 7 of their 183 stable charges (4%).", "notes": ["In our tests on a few gas molecules, the frozen core of this PAW file for P made P 2p shifts about 8% larger than all-electron ΔSCF's in PySCF."], "lines": [{"line": "P 2p", "atom": "P1", "which": "the defect's own P", "neighbours_in_r²SCAN": "1 O at 1.68 Å and 1 Zr at 2.40 Å", "Bader_charge_in_r²SCAN_e": 0.07, "against": "the line of P_Si(+1) in the same crystal", "shift_eV": {"r²SCAN": -7.28, "HSE06": -7.38, "PBEsol": -6.64}, "agreement_between_methods": "The three methods agree on the sign. They span 0.74 eV, or 10% of their mean size.", "parts_in_r²SCAN_eV": {"initial_state": -5.81, "screening": -1.47}, "alignment_and_images_included_in_r²SCAN_eV": -1.03, "reference_sites_in_r²SCAN": [{"neighbours": "4 O at 1.54 Å", "Bader_charge_e": 3.75}], "shift_in_r²SCAN_in_a_cell_of_360_sites_eV": -7.28}, {"line": "O 1s", "atom": "O2", "which": "the O whose bonds the defect changes most, or one of several such, which is on or near a site of its own, 1.5 Å from the nearest part of the defect", "neighbours_in_r²SCAN": "1 P at 1.68 Å and 2 Zr at 2.16 to 2.36 Å", "Bader_charge_in_r²SCAN_e": -1.41, "against": "the line of O in the perfect crystal", "shift_eV": {"r²SCAN": -1.2, "HSE06": -1.28, "PBEsol": -1.14}, "agreement_between_methods": "The three methods agree on the sign. They span 0.14 eV, or 12% of their mean size.", "parts_in_r²SCAN_eV": {"initial_state": -0.6, "screening": -0.6}, "alignment_and_images_included_in_r²SCAN_eV": -0.76, "reference_sites_in_r²SCAN": [{"neighbours": "1 Si at 1.62 Å and 2 Zr at 2.13 to 2.28 Å", "Bader_charge_e": -1.48}], "shift_in_r²SCAN_in_a_cell_of_360_sites_eV": -1.18}, {"line": "Zr 3d", "atom": "Zr5", "which": "the Zr whose bonds the defect changes most, or one of several such, which is on or near a site of its own, 2.4 Å from the nearest part of the defect", "neighbours_in_r²SCAN": "7 O at 2.18 to 2.51 Å and 1 P at 2.40 Å", "Bader_charge_in_r²SCAN_e": 2.37, "against": "the line of Zr in the perfect crystal", "note": "With the hole the far atoms feel only part of the charge that they do of a hole in the perfect crystal (72% in PBEsol). So some charge may have fallen towards that hole, or another final state may lie close by, and this shift is less sure.", "shift_eV": {"r²SCAN": -2.75, "HSE06": -2.92, "PBEsol": -2.56}, "agreement_between_methods": "The three methods agree on the sign. They span 0.36 eV, or 13% of their mean size.", "parts_in_r²SCAN_eV": {"initial_state": -1.91, "screening": -0.84}, "alignment_and_images_included_in_r²SCAN_eV": -0.74, "reference_sites_in_r²SCAN": [{"neighbours": "8 O at 2.13 to 2.28 Å", "Bader_charge_e": 2.75}], "shift_in_r²SCAN_in_a_cell_of_360_sites_eV": -2.78}], "structure_in_r²SCAN": {"shape": "One P lies 0.78 Å from a 3-fold site of O, with 1 O at 1.68 Å and 1 Zr at 2.40 Å. A 4-fold site of Si is empty, 1.17 Å from the P.", "largest_force_eV_per_Å": 0.03, "triplet_above_the_closed_shell_at_this_structure_and_k_point_eV": 1.44, "nearest_and_most_shifted_atoms": {"columns": "atom, x, y and z (Å from the defect's middle), Bader charge (e), and initial-state shift (eV; O 1s, P 2p, Si 2p and Zr 3d) from its own site in the perfect crystal, or for one of the defect's own atoms from its reference", "rows": ["P1 0.512 -0.197 0.212 +0.07 -5.81", "O2 -0.218 -0.996 -1.075 -1.41 -0.60", "O3 -0.541 1.502 -1.440 -1.18 -2.04", "O4 -1.892 0.168 0.974 -1.18 -2.21", "Zr5 2.686 0.163 1.166 +2.37 -1.91", "Zr6 -0.616 0.160 2.566 +2.56 -1.65", "Zr7 -0.484 0.300 -3.032 +2.71 -1.13", "O8 3.108 -1.090 -0.759 -1.50 -1.00", "O9 0.730 -3.220 0.248 -1.49 -0.68", "O10 -0.573 -1.993 2.422 -1.49 -0.84", "Si11 2.877 0.193 -1.721 +3.18 -0.78", "O12 1.555 0.193 3.110 -1.52 -0.88", "O13 2.986 1.452 -0.707 -1.50 -0.90", "O14 1.643 0.195 -2.778 -1.49 -0.79", "O15 2.884 -1.949 1.685 -1.50 -0.83", "O16 -2.608 0.141 -2.759 -1.49 -0.76", "Zr17 -0.518 3.418 -1.745 +2.68 -1.35", "Zr18 -3.766 0.194 1.325 +2.67 -1.60", "O19 -2.641 0.188 3.302 -1.50 -1.05"]}, "references": {"P_Si(+1)": "One P lies on a 4-fold site of Si, with 4 O at 1.54 Å."}, "primitive_cell_Å": ["3.3114 3.3114 2.9940", "-3.3114 -3.3114 2.9940", "3.3114 -3.3114 -2.9940"], "supercell_matrix": [[-3, -2, -2], [2, 0, -1], [0, -1, 2]], "nearest_image_Å": 13.8}, "run_times": ["r²SCAN relaxation in VASP, with core levels and a triplet's single point, 2 runs (179 to 180 atoms): 1,321 to 1,324 s each on 16 vCPUs (AMD EPYC).", "r²SCAN relaxation of the perfect cell in VASP, with core levels (180 atoms): 726 s on 16 vCPUs (AMD EPYC).", "r²SCAN single point in VASP, and its Bader charges in critic2, 3 runs (179 to 180 atoms): 317 to 468 s each on 16 vCPUs (AMD EPYC, Intel Xeon).", "r²SCAN single points without a core hole and with each, in VASP, from a semilocal warm-up, 4 runs (179 to 180 atoms): 641 to 1,365 s each on 16 vCPUs (AMD EPYC, Intel Xeon).", "HSE06 single point without a core hole, in VASP, from a semilocal warm-up, 3 runs (179 to 180 atoms): 1,585 to 2,440 s each on 16 vCPUs (AMD EPYC).", "HSE06 single point with a core hole, in VASP, from a semilocal warm-up, 6 runs (179 to 180 atoms): 1,500 to 1,975 s each on 16 vCPUs (AMD EPYC, Intel Xeon).", "PBEsol single points without a core hole and with each, in VASP, from a semilocal warm-up, 4 runs (179 to 180 atoms): 291 to 1,166 s each on 16 vCPUs (AMD EPYC, Intel Xeon).", "PBEsol single point without a core hole, in VASP, from a semilocal warm-up (180 atoms): 254 s on 16 vCPUs (AMD EPYC).", "r²SCAN relaxation in VASP, with core levels and a triplet's single point, 2 runs (359 to 360 atoms): 2,934 to 11,518 s each on 32 vCPUs (AMD EPYC, Intel Xeon).", "r²SCAN relaxation of the perfect cell in VASP, with core levels (360 atoms): 1,639 s on 32 vCPUs (AMD EPYC).", "r²SCAN single points without a core hole and with each, in VASP, from a semilocal warm-up, 4 runs (359 to 360 atoms): 2,611 to 3,281 s each on 32 vCPUs (AMD EPYC, Intel Xeon)."]}